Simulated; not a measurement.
{"series": "CH3CO* → CH3* + CO*, on the clean faces of conductors", "what_changes": "the face", "about": "These values are gathered from the members' own records, and the series may have further members that aren't given here. A pair of members is compared in the methods that have both. The methods disagree on it if two put it in opposite orders, each by more than any stated margin, and it's otherwise too close to tell if one is within that margin. Signs are counted likewise. A percentage is null where the mean size is within the margin. Agreement between methods doesn't show that they're right.", "quantities": [{"quantity": "the reaction's energy, in eV", "methods_and_checks": ["Plane-wave PAW DFT. rev-vdW-DF2 made the structures and vibrations, from starts that learned potentials proposed, and r²SCAN+rVV10, optB88-vdW and RPBE are single points on those structures. optB88-vdW is close kin to rev-vdW-DF2, so their agreement shows little, and RPBE has no dispersion, so it binds large fragments too weakly. A star marks what is adsorbed. Each fragment is alone in its cell on a clean face, where a film that grows is crowded and rough. Energies are electronic, with no zero-point energy unless they say so. Against 9 binding energies of H, O and small molecules on Ru, Rh and Ir, derived from measurements, the mean absolute error was 0.33 eV (29% of the mean size) in rev-vdW-DF2, 0.49 (43%) in r²SCAN+rVV10, 0.33 (29%) in optB88-vdW and 0.29 (25%) in RPBE. In rev-vdW-DF2, all of them were too strong. RPBE's error is mostly that of NH₃ and two alkanes, which it binds too weakly or not at all. In rev-vdW-DF2, 7 differences between them of over 0.2 eV (0.61 on average) were 25% off, and 100% had the right sign. So rev-vdW-DF2 missed our pass mark (0.2 eV and 25%, with differences under 50% off and 85% right in sign). Trends between faces are barely tested. No measured case had a halogen, a precursor or a large ligand, or was on Mo or a compound."], "members": [{"member": "Co(0001)", "rev-vdW-DF2": -0.58, "r²SCAN+rVV10": -0.47, "optB88-vdW": -0.51, "RPBE": -0.53}, {"member": "Ir(100)", "rev-vdW-DF2": -0.41, "r²SCAN+rVV10": -0.51, "optB88-vdW": -0.42, "RPBE": -0.64}, {"member": "Ir(111)", "rev-vdW-DF2": -0.48, "r²SCAN+rVV10": -0.54, "optB88-vdW": -0.51, "RPBE": -0.62}, {"member": "Ir(211)", "rev-vdW-DF2": -0.8, "r²SCAN+rVV10": -0.97, "optB88-vdW": -0.74, "RPBE": -0.86}, {"member": "Mo(110)", "rev-vdW-DF2": 0.0, "r²SCAN+rVV10": -0.08, "optB88-vdW": 0.05, "RPBE": -0.04}, {"member": "Mo(111)", "rev-vdW-DF2": -0.37, "r²SCAN+rVV10": -0.46, "optB88-vdW": -0.3, "RPBE": -0.28}, {"member": "Mo(321)", "rev-vdW-DF2": -0.41, "r²SCAN+rVV10": -0.48, "optB88-vdW": -0.37, "RPBE": -0.38}, {"member": "Ni(111)", "rev-vdW-DF2": -0.69, "r²SCAN+rVV10": -0.72, "optB88-vdW": -0.6, "RPBE": -0.62}, {"member": "Pt(111)", "rev-vdW-DF2": -0.53, "r²SCAN+rVV10": -0.59, "optB88-vdW": -0.52, "RPBE": -0.55}, {"member": "Rh(100)", "rev-vdW-DF2": -0.16, "r²SCAN+rVV10": -0.2, "optB88-vdW": -0.16, "RPBE": -0.3}, {"member": "Rh(111)", "rev-vdW-DF2": -0.45, "r²SCAN+rVV10": -0.55, "optB88-vdW": -0.3, "RPBE": -0.25}, {"member": "Rh(211)", "rev-vdW-DF2": -0.61, "r²SCAN+rVV10": -0.7, "optB88-vdW": -0.56, "RPBE": -0.55}, {"member": "Ru(0001)", "rev-vdW-DF2": -0.68, "r²SCAN+rVV10": -0.8, "optB88-vdW": -0.6, "RPBE": -0.65}, {"member": "Ru(10-11)", "rev-vdW-DF2": -0.52, "r²SCAN+rVV10": -0.6, "optB88-vdW": -0.39, "RPBE": -0.51}, {"member": "Ru(10-15)", "rev-vdW-DF2": -0.7, "r²SCAN+rVV10": -0.82, "optB88-vdW": -0.63, "RPBE": -0.57}, {"member": "W(110)", "rev-vdW-DF2": 0.08, "r²SCAN+rVV10": -0.08, "optB88-vdW": 0.16, "RPBE": 0.04}, {"member": "δ-Ni₂Si(100)", "rev-vdW-DF2": -0.44, "r²SCAN+rVV10": -0.52, "optB88-vdW": -0.43, "RPBE": -0.51}], "agreement": {"margin": 0.05, "all methods but RPBE": {"on_each_member's_sign": {"agree": 15, "disagree": 1, "too_close_to_tell": 1}, "on_each_pair's_order": {"agree": 99, "disagree": 5, "too_close_to_tell": 32}}, "all methods": {"on_each_member's_sign": {"agree": 15, "disagree": 1, "too_close_to_tell": 1}, "on_each_pair's_order": {"agree": 83, "disagree": 11, "too_close_to_tell": 42}}, "r²SCAN+rVV10 against rev-vdW-DF2": {"on_each_member's_sign": {"agree": 15, "disagree": 1, "too_close_to_tell": 1}, "on_each_pair's_order": {"agree": 106, "disagree": 3, "too_close_to_tell": 27}, "mean_difference": -0.0788, "mean_absolute_difference_as_percent_of_the_mean_size": 19.7, "mean_absolute_difference_in_changes_between_members_as_percent_of_their_mean_size": 23.1}, "optB88-vdW against rev-vdW-DF2": {"on_each_member's_sign": {"agree": 16, "disagree": 0, "too_close_to_tell": 1}, "on_each_pair's_order": {"agree": 109, "disagree": 0, "too_close_to_tell": 27}, "mean_difference": 0.0541, "mean_absolute_difference_as_percent_of_the_mean_size": 12.6, "mean_absolute_difference_in_changes_between_members_as_percent_of_their_mean_size": 20.5}, "RPBE against rev-vdW-DF2": {"on_each_member's_sign": {"agree": 15, "disagree": 0, "too_close_to_tell": 2}, "on_each_pair's_order": {"agree": 92, "disagree": 7, "too_close_to_tell": 37}, "mean_difference": -0.00412, "mean_absolute_difference_as_percent_of_the_mean_size": 17.8, "mean_absolute_difference_in_changes_between_members_as_percent_of_their_mean_size": 45.8}}}, {"quantity": "the barrier, as the rise from the reactants to the highest of them, the top and the products, in eV", "methods_and_checks": ["Plane-wave PAW DFT. rev-vdW-DF2 made the structures and vibrations, from starts that learned potentials proposed, and r²SCAN+rVV10, optB88-vdW and RPBE are single points on those structures. optB88-vdW is close kin to rev-vdW-DF2, so their agreement shows little, and RPBE has no dispersion, so it binds large fragments too weakly. A star marks what is adsorbed. Each fragment is alone in its cell on a clean face, where a film that grows is crowded and rough. Energies are electronic, with no zero-point energy unless they say so. Against 15 barriers of small molecules on Ru, Rh, Ir and NiAl, derived from measurements (three are those of functionals that match molecular beams, one of them RPBE), the mean absolute error was 0.41 eV (46% of the mean size) in rev-vdW-DF2, 0.50 (55%) in r²SCAN+rVV10, 0.35 (39%) in optB88-vdW and 0.16 (18%) in RPBE. On average rev-vdW-DF2 put the 7 from the gas 0.56 eV (77%) too low, the 5 splittings on the surface 0.29 eV (31%) too low and the 3 recombinations 0.28 eV (22%) too high. In rev-vdW-DF2, 29 differences between them of over 0.2 eV (0.87 on average) were 58% off, and 86% had the right sign. So rev-vdW-DF2 missed our pass mark (0.2 eV and 25%, with differences under 50% off and 85% right in sign). RPBE met it. Trends between faces are barely tested. No measured case had a halogen, a precursor or a large ligand, or was on Mo or a silicide."], "members": [{"member": "Co(0001)", "rev-vdW-DF2": 0.86, "r²SCAN+rVV10": 0.91, "optB88-vdW": 0.87, "RPBE": 0.8}, {"member": "Ir(100)", "rev-vdW-DF2": 1.29, "r²SCAN+rVV10": 1.27, "optB88-vdW": 1.32, "RPBE": 1.35}, {"member": "Ir(111)", "rev-vdW-DF2": 1.35, "r²SCAN+rVV10": 1.39, "optB88-vdW": 1.38, "RPBE": 1.35}, {"member": "Ir(211)", "rev-vdW-DF2": 0.9, "r²SCAN+rVV10": 0.89, "optB88-vdW": 0.92, "RPBE": 0.89}, {"member": "Mo(110)", "rev-vdW-DF2": 1.37, "r²SCAN+rVV10": 1.42, "optB88-vdW": 1.39, "RPBE": 1.39}, {"member": "Mo(111)", "rev-vdW-DF2": 0.68, "r²SCAN+rVV10": 0.69, "optB88-vdW": 0.71, "RPBE": 0.68}, {"member": "Mo(321)", "rev-vdW-DF2": 1.27, "r²SCAN+rVV10": 1.35, "optB88-vdW": 1.24, "RPBE": 1.12}, {"member": "Ni(111)", "rev-vdW-DF2": 0.97, "r²SCAN+rVV10": 0.99, "optB88-vdW": 1.01, "RPBE": 0.98}, {"member": "Pt(111)", "rev-vdW-DF2": 1.34, "r²SCAN+rVV10": 1.38, "optB88-vdW": 1.38, "RPBE": 1.35}, {"member": "Rh(100)", "rev-vdW-DF2": 1.07, "r²SCAN+rVV10": 1.03, "optB88-vdW": 1.09, "RPBE": 1.1}, {"member": "Rh(111)", "rev-vdW-DF2": 1.09, "r²SCAN+rVV10": 1.06, "optB88-vdW": 1.17, "RPBE": 1.25}, {"member": "Rh(211)", "rev-vdW-DF2": 0.79, "r²SCAN+rVV10": 0.79, "optB88-vdW": 0.82, "RPBE": 0.85}, {"member": "Ru(0001)", "rev-vdW-DF2": 0.88, "r²SCAN+rVV10": 0.83, "optB88-vdW": 0.96, "RPBE": 1.06}, {"member": "Ru(10-11)", "rev-vdW-DF2": 1.04, "r²SCAN+rVV10": 1.02, "optB88-vdW": 1.09, "RPBE": 1.06}, {"member": "Ru(10-15)", "rev-vdW-DF2": 0.73, "r²SCAN+rVV10": 0.7, "optB88-vdW": 0.72, "RPBE": 0.56}, {"member": "W(110)", "rev-vdW-DF2": 1.49, "r²SCAN+rVV10": 1.53, "optB88-vdW": 1.51, "RPBE": 1.49}, {"member": "δ-Ni₂Si(100)", "rev-vdW-DF2": 0.91, "r²SCAN+rVV10": 0.93, "optB88-vdW": 0.95, "RPBE": 0.82}], "agreement": {"margin": 0.05, "all methods but RPBE": {"on_each_member's_sign": {"agree": 17, "disagree": 0}, "on_each_pair's_order": {"agree": 114, "disagree": 2, "too_close_to_tell": 20}}, "all methods": {"on_each_member's_sign": {"agree": 17, "disagree": 0}, "on_each_pair's_order": {"agree": 106, "disagree": 6, "too_close_to_tell": 24}}, "r²SCAN+rVV10 against rev-vdW-DF2": {"on_each_member's_sign": {"agree": 17, "disagree": 0}, "on_each_pair's_order": {"agree": 116, "disagree": 0, "too_close_to_tell": 20}, "mean_difference": 0.00882, "mean_absolute_difference_as_percent_of_the_mean_size": 3.1, "mean_absolute_difference_in_changes_between_members_as_percent_of_their_mean_size": 15.1}, "optB88-vdW against rev-vdW-DF2": {"on_each_member's_sign": {"agree": 17, "disagree": 0}, "on_each_pair's_order": {"agree": 119, "disagree": 0, "too_close_to_tell": 17}, "mean_difference": 0.0294, "mean_absolute_difference_as_percent_of_the_mean_size": 3.2, "mean_absolute_difference_in_changes_between_members_as_percent_of_their_mean_size": 10.1}, "RPBE against rev-vdW-DF2": {"on_each_member's_sign": {"agree": 17, "disagree": 0}, "on_each_pair's_order": {"agree": 111, "disagree": 2, "too_close_to_tell": 23}, "mean_difference": 0.00412, "mean_absolute_difference_as_percent_of_the_mean_size": 5.7, "mean_absolute_difference_in_changes_between_members_as_percent_of_their_mean_size": 33.8}}}]}